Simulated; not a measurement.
{"material": "amorphous B₂O₃ on InGaAs₂", "family": "amorphous insulators on silicon, germanium and other cubic channels", "design": {"channel": "InGaAs2", "host": "B", "guest": null, "share": 0.4, "nitrogen": 0}, "what": "one periodic stack of amorphous B₂O₃ and InGaAs₂(001), with two interfaces", "formula": "Ga24In24As40B72O120", "method": "A stack is periodic, with two abrupt interfaces on InGaAs₂(001), and has no native oxide, interlayer, hydrogen or fixed charge. Both of the channel's faces end in Ga and In. The insulator has just enough extra anions to take the electrons of the faces' cut bonds. The channel is an unstrained, ordered cell of eight atoms, and not a random alloy. The insulator was melted and quenched between the faces by the learned potential PET-MAD, with every mass set to 25 u, under restraints that keep the channel whole, its back bonds free of anions, the anions apart and the film unpolarised. Then r²SCAN relaxed it for up to about eight steps at one k-point, with the channel's inner planes held, and lined up the two sides by the potentials at their atoms. The insulator's edges are medians over 6 cells of the glass alone, which PET-MAD quenched and r²SCAN relaxed. They are from PBE0 with 1/ε∞ of exact exchange, in one snapshot of PET-MAD's zero-point and 300 K vibrations. The channel's edges are HSE06's at r²SCAN's lattice, with the valence edge raised as spin–orbit coupling raises r²SCAN's. The code is our DFT code, but for the channel's lattice and spin–orbit shift and the glass's ε∞, which are VASP's.", "check_against_measurements": {"summary": "This method failed its check, against internal photoemission from one group on 12 channels and photoemission from seven groups on silicon. Between channels, a change in the insulator's conduction edge over the channel's valence edge was 0.68 eV off (root mean square), where 0.5 was allowed and predicting no change gives 0.70. A change of insulator was 0.69 eV off for electrons, against 0.64, and 0.87 for holes, against 0.92. Without silica, both were about twice as far off as predicting no change. Against internal photoemission, the conduction edges of insulators other than silica lay 0.5 eV too low on silicon, on average, and 0.5 eV too high on germanium. Barriers for holes were 0.7 eV too high on average, and Al₂O₃'s and HfO₂'s on silicon 0.9 to 2.3 eV too high. Nine of the alloy channels weren't compared, SiGe among them. The channel's gap, which the barrier for electrons subtracts, is unchecked, as are the density, the permittivity and the bonds.", "properties": {}}, "caveats": ["The potential feels no long-range field, and it sets where the ions near the interface end up, and so the interface's dipole. Melting eight pairs again in r²SCAN moved their mean barriers by up to 0.7 eV, and the standard errors leave that out.", "A stack has a gap if r²SCAN gives it over 0.3 eV at its one k-point. The others are averaged in, and the mean is unsound if they are the majority.", "By our own rule, a cell is partly crystallised if its cations' strongest Bragg peak is over half a perfect crystal's. Glassy ones have 0.15 to 0.4 of it, and some lie between.", "The hybrid's gaps of these glasses can miss those of real films by about 2 eV either way. Silica's is 9.9 eV against a measured 8.9 (Afanas'ev and Stesmans, 2000)."], "this_stack": {"electron_barrier_ev": 5.042, "hole_barrier_ev": 4.821, "r2scan_gap_at_one_k_point_ev": 1.534}, "mean_of_all_stacks": {"electron_barrier_ev": 5.059, "hole_barrier_ev": 4.804, "percent_with_a_gap": 100.0}, "partly_crystallised": false, "strongest_bragg_peak_of_the_cations": 0.144, "mean_atom_of_the_channel_faces": {"bonds_to_insulator_anions": 2.312, "bonds_to_insulator_cations": 0.125, "bonds_along_the_face": 0.0, "share_with_under_four_bonds": 0.0}, "largest_force_left_ev_angstrom": 0.08, "quench_ps": 14.1, "structure_from_learned_potential": {"lattice_angstrom": [[11.782, 0.0, 0.0], [0.0, 11.782, 0.0], [0.0, 0.0, 34.062]], "sites_fractional": [["Ga", 0.0122, 0.0108, 0.413], ["In", 0.281, 0.2848, 0.4443], ["Ga", 0.0123, 0.4853, 0.423], ["In", 0.2625, 0.7651, 0.4391], ["Ga", 0.514, 0.9916, 0.426], ["In", 0.7603, 0.2536, 0.4354], ["Ga", 0.5137, 0.509, 0.431], ["In", 0.7911, 0.8042, 0.4383], ["As", 0.1348, 0.3626, 0.3871], ["As", 0.393, 0.1378, 0.394], ["As", 0.1283, 0.8649, 0.3844], ["As", 0.3892, 0.6352, 0.3916], ["As", 0.6224, 0.3734, 0.3903], ["As", 0.8765, 0.1351, 0.3835], ["As", 0.6279, 0.8644, 0.3862], ["As", 0.8892, 0.6363, 0.3935], ["Ga", 0.0039, 0.2521, 0.344], ["In", 0.2596, 0.0095, 0.3473], ["Ga", 0.0015, 0.7496, 0.3448], ["In", 0.2572, 0.5069, 0.3467], ["Ga", 0.5029, 0.2534, 0.3467], ["In", 0.7472, 0.9991, 0.3436], ["Ga", 0.502, 0.7504, 0.345], ["In", 0.7534, 0.5063, 0.3478], ["As", 0.1151, 0.125, 0.3027], ["As", 0.385, 0.375, 0.3027], ["As", 0.1151, 0.625, 0.3027], ["As", 0.385, 0.875, 0.3027], ["As", 0.6151, 0.125, 0.3027], ["As", 0.885, 0.375, 0.3027], ["As", 0.6151, 0.625, 0.3027], ["As", 0.885, 0.875, 0.3027], ["Ga", 0.0, 0.0, 0.2594], ["In", 0.25, 0.25, 0.2594], ["Ga", 0.0, 0.5, 0.2594], ["In", 0.25, 0.75, 0.2594], ["Ga", 0.5, 0.0, 0.2594], ["In", 0.75, 0.25, 0.2594], ["Ga", 0.5, 0.5, 0.2594], ["In", 0.75, 0.75, 0.2594], ["As", 0.1151, 0.375, 0.2162], ["As", 0.385, 0.125, 0.2162], ["As", 0.1151, 0.875, 0.2162], ["As", 0.385, 0.625, 0.2162], ["As", 0.6151, 0.375, 0.2162], ["As", 0.885, 0.125, 0.2162], ["As", 0.6151, 0.875, 0.2162], ["As", 0.885, 0.625, 0.2162], ["Ga", 0.0, 0.25, 0.1729], ["In", 0.25, 0.0, 0.1729], ["Ga", 0.0, 0.75, 0.1729], ["In", 0.25, 0.5, 0.1729], ["Ga", 0.5, 0.25, 0.1729], ["In", 0.75, 0.0, 0.1729], ["Ga", 0.5, 0.75, 0.1729], ["In", 0.75, 0.5, 0.1729], ["As", 0.1151, 0.125, 0.1297], ["As", 0.385, 0.375, 0.1297], ["As", 0.1151, 0.625, 0.1297], ["As", 0.385, 0.875, 0.1297], ["As", 0.6151, 0.125, 0.1297], ["As", 0.885, 0.375, 0.1297], ["As", 0.6151, 0.625, 0.1297], ["As", 0.885, 0.875, 0.1297], ["Ga", 0.9972, 0.9992, 0.0864], ["In", 0.249, 0.2515, 0.0873], ["Ga", 0.0028, 0.4987, 0.0869], ["In", 0.2481, 0.7513, 0.0847], ["Ga", 0.4975, 0.9998, 0.0875], ["In", 0.7549, 0.2443, 0.0874], ["Ga", 0.5033, 0.4991, 0.0869], ["In", 0.7515, 0.7508, 0.0834], ["As", 0.1236, 0.3808, 0.0429], ["As", 0.3716, 0.1149, 0.0447], ["As", 0.1045, 0.8729, 0.0417], ["As", 0.3862, 0.6197, 0.0441], ["As", 0.6174, 0.3658, 0.0449], ["As", 0.886, 0.1236, 0.0427], ["As", 0.6154, 0.8888, 0.0431], ["As", 0.8932, 0.6186, 0.0424], ["Ga", 0.0065, 0.2518, 0.0039], ["In", 0.2201, 0.0117, 0.9989], ["Ga", 0.0183, 0.7273, 0.9968], ["In", 0.2653, 0.4913, 0.9968], ["Ga", 0.4812, 0.2503, 0.0084], ["In", 0.7444, 0.0136, 0.9962], ["Ga", 0.4823, 0.7691, 0.0072], ["In", 0.757, 0.4887, 0.003], ["B", 0.4195, 0.9725, 0.826], ["O", 0.079, 0.3305, 0.75], ["O", 0.3759, 0.3528, 0.981], ["O", 0.7712, 0.5323, 0.7484], ["O", 0.6213, 0.0369, 0.461], ["B", 0.9179, 0.3707, 0.5821], ["B", 0.9097, 0.4848, 0.6742], ["O", 0.5829, 0.7417, 0.6144], ["O", 0.471, 0.6234, 0.8128], ["O", 0.0373, 0.2284, 0.6912], ["B", 0.1093, 0.1114, 0.4772], ["O", 0.5692, 0.3202, 0.6344], ["O", 0.3907, 0.7937, 0.6778], ["O", 0.1689, 0.5919, 0.8475], ["O", 0.2514, 0.6418, 0.4925], ["B", 0.7716, 0.5386, 0.905], ["O", 0.2735, 0.1027, 0.5554], ["O", 0.4928, 0.9934, 0.856], ["B", 0.6908, 0.227, 0.5191], ["O", 0.7054, 0.5893, 0.6072], ["O", 0.9628, 0.9942, 0.8987], ["B", 0.6898, 0.142, 0.9189], ["O", 0.4056, 0.6585, 0.7478], ["B", 0.0918, 0.376, 0.9057], ["B", 0.4228, 0.9095, 0.7565], ["O", 0.6241, 0.0558, 0.9029], ["O", 0.5943, 0.1637, 0.8447], ["O", 0.0721, 0.7738, 0.5666], ["B", 0.8569, 0.4582, 0.746], ["O", 0.4633, 0.4087, 0.7553], ["O", 0.2672, 0.5446, 0.9394], ["O", 0.7752, 0.2159, 0.4926], ["O", 0.5329, 0.5131, 0.9369], ["B", 0.1487, 0.48, 0.8437], ["B", 0.4336, 0.3174, 0.9469], ["O", 0.8896, 0.3818, 0.7749], ["O", 0.9531, 0.7544, 0.9497], ["O", 0.4845, 0.9172, 0.7229], ["O", 0.1193, 0.4372, 0.8072], ["O", 0.3725, 0.8644, 0.9875], ["B", 0.0249, 0.9387, 0.7306], ["O", 0.8178, 0.4922, 0.94], ["O", 0.196, 0.1777, 0.4953], ["O", 0.9264, 0.6509, 0.5489], ["B", 0.768, 0.1503, 0.6809], ["B", 0.4622, 0.476, 0.9066], ["B", 0.8575, 0.4373, 0.4783], ["B", 0.5508, 0.2426, 0.6665], ["O", 0.9687, 0.8658, 0.5168], ["B", 0.6862, 0.5583, 0.7743], ["O", 0.7155, 0.6391, 0.9087], ["B", 0.3145, 0.7314, 0.7491], ["O", 0.9134, 0.3534, 0.9749], ["B", 0.5673, 0.6061, 0.9573], ["B", 0.6509, 0.961, 0.4902], ["O", 0.7415, 0.4507, 0.4751], ["O", 0.3722, 0.615, 0.6473], ["B", 0.999, 0.8591, 0.5556], ["O", 0.3584, 0.7173, 0.5465], ["B", 0.1889, 0.6282, 0.941], ["B", 0.0742, 0.015, 0.8896], ["B", 0.4763, 0.3897, 0.7144], ["O", 0.406, 0.8997, 0.451], ["O", 0.366, 0.0376, 0.6135], ["B", 0.6793, 0.7221, 0.8823], ["O", 0.1406, 0.6439, 0.9782], ["O", 0.9118, 0.3805, 0.4491], ["O", 0.1122, 0.8621, 0.7244], ["B", 0.3259, 0.9475, 0.4761], ["O", 0.3293, 0.8411, 0.7604], ["B", 0.8505, 0.9758, 0.5817], ["B", 0.6976, 0.5585, 0.4832], ["O", 0.9275, 0.1958, 0.7496], ["O", 0.3754, 0.4448, 0.8173], ["O", 0.845, 0.7629, 0.793], ["O", 0.807, 0.4964, 0.6575], ["O", 0.61, 0.9829, 0.5278], ["B", 0.4347, 0.1298, 0.6223], ["O", 0.6736, 0.3416, 0.836], ["O", 0.1195, 0.1157, 0.9031], ["B", 0.912, 0.4172, 0.942], ["O", 0.9158, 0.493, 0.5069], ["B", 0.5763, 0.8549, 0.6231], ["B", 0.3522, 0.8977, 0.949], ["B", 0.4568, 0.5544, 0.6656], ["O", 0.9582, 0.9312, 0.5831], ["O", 0.3956, 0.3323, 0.5174], ["O", 0.7347, 0.7425, 0.8486], ["O", 0.7795, 0.4753, 0.8726], ["O", 0.5323, 0.2972, 0.7037], ["O", 0.4283, 0.4691, 0.6902], ["B", 0.3644, 0.436, 0.4982], ["B", 0.2756, 0.1093, 0.5164], ["B", 0.7172, 0.4472, 0.8396], ["O", 0.3076, 0.9586, 0.8353], ["O", 0.5067, 0.2314, 0.9547], ["O", 0.7638, 0.6268, 0.5077], ["B", 0.4759, 0.8682, 0.6866], ["O", 0.7121, 0.1986, 0.5579], ["O", 0.5831, 0.9325, 0.5936], ["O", 0.325, 0.7834, 0.6124], ["B", 0.3652, 0.7299, 0.6447], ["O", 0.5118, 0.713, 0.9521], ["O", 0.6034, 0.5936, 0.465], ["B", 0.5047, 0.3199, 0.5315], ["B", 0.1034, 0.4823, 0.5879], ["O", 0.4592, 0.97, 0.7884], ["O", 0.538, 0.367, 0.5668], ["O", 0.9309, 0.9021, 0.752], ["O", 0.1058, 0.5652, 0.4563], ["O", 0.3503, 0.051, 0.4931], ["B", 0.8205, 0.7975, 0.83], ["O", 0.8831, 0.8828, 0.8471], ["O", 0.9219, 0.4533, 0.7126], ["O", 0.0164, 0.72, 0.761], ["B", 0.8899, 0.9107, 0.8861], ["B", 0.8647, 0.8275, 0.9498], ["B", 0.812, 0.181, 0.577], ["B", 0.7809, 0.5088, 0.6181], ["B", 0.4332, 0.5338, 0.834], ["O", 0.2361, 0.4379, 0.4906], ["O", 0.2698, 0.9745, 0.9433], ["B", 0.867, 0.5899, 0.5223], ["O", 0.8332, 0.0819, 0.5966], ["O", 0.2073, 0.6908, 0.7426], ["O", 0.9897, 0.4294, 0.9129], ["O", 0.4707, 0.1531, 0.659], ["B", 0.334, 0.8013, 0.5731], ["O", 0.401, 0.5356, 0.5193], ["O", 0.151, 0.3958, 0.6869], ["O", 0.5597, 0.8937, 0.6604], ["O", 0.4154, 0.8567, 0.9178], ["B", 0.9808, 0.9494, 0.4902], ["B", 0.5269, 0.2962, 0.5985], ["O", 0.1312, 0.9388, 0.8678], ["O", 0.4052, 0.4241, 0.4566], ["B", 0.0382, 0.6652, 0.5602], ["O", 0.9342, 0.9327, 0.4534], ["O", 0.1726, 0.4605, 0.6201], ["B", 0.1889, 0.6871, 0.8701], ["O", 0.692, 0.5271, 0.8126], ["O", 0.0278, 0.4018, 0.5772], ["O", 0.1632, 0.6947, 0.9091], ["B", 0.4909, 0.633, 0.773], ["B", 0.9708, 0.1427, 0.7127], ["B", 0.6614, 0.2481, 0.8595], ["B", 0.3717, 0.4097, 0.7785], ["O", 0.8675, 0.1165, 0.6884], ["O", 0.2357, 0.7764, 0.8504], ["O", 0.6704, 0.1804, 0.6727], ["O", 0.5684, 0.5795, 0.6577], ["O", 0.7138, 0.8663, 0.4857], ["B", 0.9582, 0.298, 0.7602], ["O", 0.2263, 0.8922, 0.4796], ["O", 0.0064, 0.5011, 0.6527], ["O", 0.4213, 0.3688, 0.9109], ["B", 0.2282, 0.8929, 0.8524], ["O", 0.633, 0.6063, 0.9889], ["B", 0.1148, 0.1815, 0.9353], ["O", 0.5787, 0.7762, 0.8892], ["B", 0.5019, 0.7826, 0.9184], ["O", 0.1157, 0.5819, 0.5679], ["O", 0.04, 0.047, 0.5005], ["O", 0.833, 0.4474, 0.5896], ["O", 0.821, 0.8611, 0.9133], ["O", 0.037, 0.0447, 0.7178], ["O", 0.152, 0.4028, 0.8736], ["B", 0.1128, 0.7584, 0.742], ["O", 0.766, 0.9127, 0.5659], ["O", 0.8206, 0.8635, 0.9839], ["O", 0.3224, 0.9104, 0.56], ["B", 0.9306, 0.7963, 0.7683], ["B", 0.3235, 0.0155, 0.5773], ["O", 0.0965, 0.1446, 0.9738], ["O", 0.4532, 0.5402, 0.8737], ["O", 0.1066, 0.1149, 0.4381], ["B", 0.1131, 0.4512, 0.6539], ["B", 0.3402, 0.6318, 0.521], ["O", 0.1285, 0.2972, 0.9323], ["O", 0.7392, 0.1334, 0.9542], ["O", 0.7105, 0.2384, 0.8958], ["B", 0.6527, 0.9415, 0.5618], ["O", 0.2686, 0.3704, 0.764], ["O", 0.584, 0.2653, 0.5087], ["B", 0.1941, 0.5421, 0.4796], ["B", 0.5705, 0.07, 0.8673], ["O", 0.8969, 0.2589, 0.5787], ["B", 0.6176, 0.6374, 0.6275], ["B", 0.0922, 0.3151, 0.7063], ["O", 0.5984, 0.6191, 0.7589], ["B", 0.1612, 0.3853, 0.7756], ["O", 0.4652, 0.1985, 0.5914]]}, "structure_after_r2scan": {"lattice_angstrom": [[11.782, 0.0, 0.0], [0.0, 11.782, 0.0], [0.0, 0.0, 34.062]], "sites_fractional": [["Ga", 0.005, 0.0092, 0.4126], ["In", 0.2755, 0.2698, 0.4461], ["Ga", 0.0175, 0.4927, 0.4213], ["In", 0.2421, 0.7495, 0.4391], ["Ga", 0.5076, 0.9823, 0.4286], ["In", 0.7668, 0.2708, 0.4345], ["Ga", 0.5013, 0.504, 0.4331], ["In", 0.7857, 0.8029, 0.4357], ["As", 0.1342, 0.3571, 0.3882], ["As", 0.394, 0.1343, 0.3956], ["As", 0.1238, 0.8651, 0.3843], ["As", 0.3842, 0.6337, 0.3925], ["As", 0.6172, 0.3763, 0.3908], ["As", 0.8738, 0.139, 0.3838], ["As", 0.6234, 0.8641, 0.3855], ["As", 0.889, 0.638, 0.3925], ["Ga", 0.004, 0.2523, 0.3441], ["In", 0.2598, 0.0086, 0.3483], ["Ga", 0.0007, 0.75, 0.344], ["In", 0.2553, 0.5033, 0.3475], ["Ga", 0.5019, 0.2518, 0.3472], ["In", 0.7465, 0.9995, 0.344], ["Ga", 0.4985, 0.747, 0.3453], ["In", 0.7523, 0.506, 0.3482], ["As", 0.1151, 0.125, 0.3027], ["As", 0.385, 0.375, 0.3027], ["As", 0.1151, 0.625, 0.3027], ["As", 0.385, 0.875, 0.3027], ["As", 0.6151, 0.125, 0.3027], ["As", 0.885, 0.375, 0.3027], ["As", 0.6151, 0.625, 0.3027], ["As", 0.885, 0.875, 0.3027], ["Ga", 0.0, 0.0, 0.2594], ["In", 0.25, 0.25, 0.2594], ["Ga", 0.0, 0.5, 0.2594], ["In", 0.25, 0.75, 0.2594], ["Ga", 0.5, 0.0, 0.2594], ["In", 0.75, 0.25, 0.2594], ["Ga", 0.5, 0.5, 0.2594], ["In", 0.75, 0.75, 0.2594], ["As", 0.1151, 0.375, 0.2162], ["As", 0.385, 0.125, 0.2162], ["As", 0.1151, 0.875, 0.2162], ["As", 0.385, 0.625, 0.2162], ["As", 0.6151, 0.375, 0.2162], ["As", 0.885, 0.125, 0.2162], ["As", 0.6151, 0.875, 0.2162], ["As", 0.885, 0.625, 0.2162], ["Ga", 0.0, 0.25, 0.1729], ["In", 0.25, 0.0, 0.1729], ["Ga", 0.0, 0.75, 0.1729], ["In", 0.25, 0.5, 0.1729], ["Ga", 0.5, 0.25, 0.1729], ["In", 0.75, 0.0, 0.1729], ["Ga", 0.5, 0.75, 0.1729], ["In", 0.75, 0.5, 0.1729], ["As", 0.1151, 0.125, 0.1297], ["As", 0.385, 0.375, 0.1297], ["As", 0.1151, 0.625, 0.1297], ["As", 0.385, 0.875, 0.1297], ["As", 0.6151, 0.125, 0.1297], ["As", 0.885, 0.375, 0.1297], ["As", 0.6151, 0.625, 0.1297], ["As", 0.885, 0.875, 0.1297], ["Ga", 0.9971, 0.9984, 0.0862], ["In", 0.2478, 0.252, 0.0874], ["Ga", 0.0015, 0.4983, 0.0868], ["In", 0.2457, 0.7529, 0.0849], ["Ga", 0.4988, 0.9977, 0.0874], ["In", 0.7535, 0.2458, 0.0876], ["Ga", 0.5027, 0.4989, 0.087], ["In", 0.7506, 0.751, 0.0835], ["As", 0.1195, 0.3788, 0.0427], ["As", 0.368, 0.1104, 0.0458], ["As", 0.0996, 0.8688, 0.041], ["As", 0.382, 0.6179, 0.0447], ["As", 0.6133, 0.3639, 0.0447], ["As", 0.8832, 0.1225, 0.0432], ["As", 0.6134, 0.8851, 0.0416], ["As", 0.8887, 0.6159, 0.0424], ["Ga", 0.0024, 0.2494, 0.0042], ["In", 0.217, 0.0103, 0.9997], ["Ga", 0.0124, 0.7216, 0.9961], ["In", 0.262, 0.4891, 0.9977], ["Ga", 0.4764, 0.2457, 0.0101], ["In", 0.7441, 0.0131, 0.996], ["Ga", 0.475, 0.7665, 0.0075], ["In", 0.7511, 0.4867, 0.0029], ["B", 0.394, 0.9735, 0.8294], ["O", 0.0561, 0.3272, 0.7517], ["O", 0.3677, 0.3454, 0.9833], ["O", 0.756, 0.5384, 0.7476], ["O", 0.612, 0.009, 0.4665], ["B", 0.8815, 0.3493, 0.5812], ["B", 0.8828, 0.4639, 0.6737], ["O", 0.5429, 0.7099, 0.6248], ["O", 0.4569, 0.6053, 0.8144], ["O", 0.9981, 0.223, 0.6951], ["B", 0.1002, 0.1001, 0.4785], ["O", 0.5357, 0.2917, 0.6342], ["O", 0.3649, 0.7741, 0.6849], ["O", 0.1635, 0.5917, 0.8458], ["O", 0.2487, 0.6315, 0.4983], ["B", 0.756, 0.5278, 0.905], ["O", 0.2489, 0.0684, 0.5564], ["O", 0.468, 0.9918, 0.8595], ["B", 0.6762, 0.2126, 0.5149], ["O", 0.6657, 0.5603, 0.6109], ["O", 0.9354, 0.9906, 0.8976], ["B", 0.6703, 0.1422, 0.9205], ["O", 0.3787, 0.6363, 0.7513], ["B", 0.0817, 0.3696, 0.9043], ["B", 0.4015, 0.8986, 0.7614], ["O", 0.6061, 0.0538, 0.9047], ["O", 0.5519, 0.1708, 0.8507], ["O", 0.0497, 0.7586, 0.5658], ["B", 0.8404, 0.4623, 0.7466], ["O", 0.4437, 0.3801, 0.7581], ["O", 0.2627, 0.5387, 0.9395], ["O", 0.7653, 0.2158, 0.4902], ["O", 0.5159, 0.5026, 0.939], ["B", 0.1382, 0.4802, 0.8435], ["B", 0.4215, 0.3072, 0.9488], ["O", 0.8707, 0.3887, 0.7765], ["O", 0.9404, 0.7375, 0.9492], ["O", 0.4584, 0.9076, 0.7268], ["O", 0.101, 0.437, 0.8077], ["O", 0.3669, 0.8647, 0.9879], ["B", 0.0055, 0.9387, 0.7376], ["O", 0.8069, 0.4823, 0.939], ["O", 0.1885, 0.1609, 0.4973], ["O", 0.8927, 0.6381, 0.56], ["B", 0.7369, 0.1314, 0.6862], ["B", 0.4454, 0.4648, 0.9089], ["B", 0.8525, 0.4615, 0.4763], ["B", 0.519, 0.2163, 0.6669], ["O", 0.9518, 0.8545, 0.5156], ["B", 0.669, 0.5552, 0.7737], ["O", 0.6942, 0.625, 0.9098], ["B", 0.2943, 0.7163, 0.7533], ["O", 0.9082, 0.349, 0.9747], ["B", 0.5544, 0.597, 0.9579], ["B", 0.6381, 0.9253, 0.4932], ["O", 0.7363, 0.4584, 0.4739], ["O", 0.3331, 0.594, 0.6561], ["B", 0.9776, 0.8449, 0.5548], ["O", 0.3453, 0.6802, 0.5583], ["B", 0.1837, 0.6218, 0.9411], ["B", 0.0481, 0.0077, 0.89], ["B", 0.4454, 0.36, 0.717], ["O", 0.3931, 0.8895, 0.4486], ["O", 0.3384, 0.0065, 0.6154], ["B", 0.6592, 0.7078, 0.8834], ["O", 0.1366, 0.639, 0.9782], ["O", 0.9109, 0.3983, 0.4495], ["O", 0.0974, 0.8661, 0.7335], ["B", 0.3167, 0.9327, 0.4756], ["O", 0.3169, 0.8216, 0.7677], ["B", 0.8218, 0.9511, 0.5833], ["B", 0.6739, 0.55, 0.4899], ["O", 0.9024, 0.1959, 0.7564], ["O", 0.3563, 0.4303, 0.8192], ["O", 0.8198, 0.7548, 0.7938], ["O", 0.7773, 0.4709, 0.6589], ["O", 0.5851, 0.9313, 0.5297], ["B", 0.4077, 0.0982, 0.6232], ["O", 0.6339, 0.3461, 0.8396], ["O", 0.0964, 0.1065, 0.9032], ["B", 0.9021, 0.4082, 0.9409], ["O", 0.9054, 0.5311, 0.5024], ["B", 0.5437, 0.825, 0.6283], ["B", 0.3409, 0.8921, 0.9494], ["B", 0.4154, 0.523, 0.6707], ["O", 0.9324, 0.9146, 0.5821], ["O", 0.3768, 0.3091, 0.5138], ["O", 0.7172, 0.7257, 0.8501], ["O", 0.7641, 0.4695, 0.8714], ["O", 0.5028, 0.2705, 0.7041], ["O", 0.3857, 0.4368, 0.6948], ["B", 0.3489, 0.4217, 0.4988], ["B", 0.2627, 0.0861, 0.5181], ["B", 0.6934, 0.4444, 0.8403], ["O", 0.281, 0.9657, 0.8384], ["O", 0.4949, 0.2212, 0.9562], ["O", 0.7249, 0.6047, 0.5212], ["B", 0.4485, 0.8527, 0.6915], ["O", 0.6916, 0.1672, 0.5519], ["O", 0.5519, 0.8906, 0.5957], ["O", 0.2966, 0.7636, 0.62], ["B", 0.3345, 0.7089, 0.6526], ["O", 0.4967, 0.703, 0.9526], ["O", 0.5783, 0.5815, 0.472], ["B", 0.486, 0.2946, 0.5287], ["B", 0.0665, 0.4581, 0.5864], ["O", 0.4342, 0.9668, 0.7919], ["O", 0.5135, 0.3302, 0.5659], ["O", 0.9084, 0.8981, 0.7557], ["O", 0.1194, 0.5749, 0.4525], ["O", 0.3417, 0.033, 0.495], ["B", 0.7944, 0.7891, 0.8308], ["O", 0.8499, 0.8804, 0.8471], ["O", 0.903, 0.4507, 0.7129], ["O", 0.9938, 0.7154, 0.7629], ["B", 0.8635, 0.9047, 0.8861], ["B", 0.8602, 0.8198, 0.95], ["B", 0.784, 0.1557, 0.5756], ["B", 0.745, 0.4816, 0.6198], ["B", 0.4163, 0.5178, 0.836], ["O", 0.2207, 0.4304, 0.4913], ["O", 0.2598, 0.9703, 0.9433], ["B", 0.8383, 0.5917, 0.5289], ["O", 0.7995, 0.0581, 0.5966], ["O", 0.1847, 0.6855, 0.7454], ["O", 0.9762, 0.4171, 0.9105], ["O", 0.44, 0.1259, 0.66], ["B", 0.3107, 0.7712, 0.5803], ["O", 0.3883, 0.5108, 0.5237], ["O", 0.1249, 0.3772, 0.6861], ["O", 0.5288, 0.8764, 0.6638], ["O", 0.3968, 0.8435, 0.9179], ["B", 0.9683, 0.9392, 0.4895], ["B", 0.4989, 0.2623, 0.598], ["O", 0.1041, 0.9278, 0.8691], ["O", 0.3901, 0.4184, 0.4569], ["B", 0.0091, 0.6511, 0.5656], ["O", 0.9248, 0.9268, 0.4521], ["O", 0.1368, 0.4186, 0.6165], ["B", 0.1809, 0.684, 0.8702], ["O", 0.6779, 0.5194, 0.8111], ["O", 0.9855, 0.3902, 0.5709], ["O", 0.1555, 0.6868, 0.9091], ["B", 0.4701, 0.6169, 0.7747], ["B", 0.9404, 0.138, 0.7197], ["B", 0.625, 0.2528, 0.8635], ["B", 0.3518, 0.3913, 0.7811], ["O", 0.8337, 0.1028, 0.6988], ["O", 0.2245, 0.7773, 0.852], ["O", 0.6428, 0.1552, 0.6723], ["O", 0.5267, 0.5355, 0.6599], ["O", 0.7103, 0.8377, 0.4869], ["B", 0.9355, 0.2998, 0.7639], ["O", 0.2166, 0.8781, 0.4795], ["O", 0.9749, 0.4667, 0.6494], ["O", 0.4061, 0.3569, 0.9127], ["B", 0.2066, 0.8922, 0.8546], ["O", 0.6243, 0.6004, 0.9883], ["B", 0.1024, 0.1752, 0.9348], ["O", 0.5595, 0.764, 0.8892], ["B", 0.4836, 0.77, 0.9187], ["O", 0.0844, 0.5663, 0.5734], ["O", 0.0295, 0.034, 0.5007], ["O", 0.794, 0.421, 0.5906], ["O", 0.8058, 0.8469, 0.9144], ["O", 0.0143, 0.0455, 0.7251], ["O", 0.1445, 0.4052, 0.8738], ["B", 0.0932, 0.7568, 0.7469], ["O", 0.7393, 0.879, 0.5717], ["O", 0.8357, 0.8713, 0.9841], ["O", 0.2947, 0.8753, 0.5634], ["B", 0.9071, 0.7907, 0.7705], ["B", 0.2963, 0.9822, 0.5792], ["O", 0.0905, 0.1418, 0.9738], ["O", 0.4372, 0.527, 0.8754], ["O", 0.0984, 0.11, 0.4394], ["B", 0.0829, 0.4195, 0.6514], ["B", 0.3306, 0.6088, 0.5279], ["O", 0.1208, 0.2894, 0.9297], ["O", 0.7272, 0.1335, 0.9543], ["O", 0.6844, 0.2407, 0.8977], ["B", 0.6253, 0.8991, 0.565], ["O", 0.2473, 0.3575, 0.766], ["O", 0.5691, 0.2523, 0.5045], ["B", 0.1922, 0.5392, 0.4809], ["B", 0.5418, 0.0713, 0.8716], ["O", 0.8659, 0.2361, 0.5798], ["B", 0.578, 0.6024, 0.6326], ["B", 0.0631, 0.3057, 0.7083], ["O", 0.5759, 0.6088, 0.7585], ["B", 0.1408, 0.3798, 0.777], ["O", 0.4429, 0.1612, 0.5914]]}, "definitions": "The barrier for holes is the channel's valence edge less the insulator's, and that for electrons is the insulator's conduction edge less the channel's. By our own rule, the glass's valence edge passes over one filled level for every 20 anions, which in oxides usually puts it 0.2 to 0.7 eV under the highest, and with nitrogen can put it further. Its conduction edge passes over up to as many empty levels that are spread over fewer than ten atoms.", "run_times": ["r²SCAN and HSE06 on the channel's crystal in our DFT code (8 atoms): 279 s on 16 vCPUs (AMD EPYC).", "melt, quench and vibrations of the glass with PET-MAD, 6 runs (130 atoms): 1,594 to 1,760 s each on 4 vCPUs (Intel Xeon).", "r²SCAN relaxation of the glass in our DFT code, 6 runs (130 atoms): 505 to 1,236 s each on 16 vCPUs (AMD EPYC, Intel Xeon).", "levels of the glass in our DFT code, once with HSE06 and twice with dielectric-dependent PBE0, 6 runs (130 atoms): 222 to 370 s each on 16 vCPUs (AMD EPYC, Intel Xeon).", "melt and quench of the insulator on the channel with PET-MAD, 10 runs (280 atoms): 721 to 2,027 s each on 16 vCPUs (AMD EPYC, Intel Xeon).", "r²SCAN relaxation of the stack in our DFT code, 10 runs (280 atoms): 276 to 573 s each on 16 vCPUs (AMD EPYC, Intel Xeon)."]}